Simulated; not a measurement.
{"formula": "K2MgU2Se6", "space_group": "C2/m", "property": "orbital make-up of the electronic states", "method": {"name": "r²SCAN+rVV10, with Löwdin's projections of the states", "program": "our DFT code", "known_error": "In our tests on 61 crystals, our DFT code and VASP agreed within 0.05 eV on a centre and 1 point on a share nine times in ten, but another choice of orbitals often changes a share by 10 to 60% of itself, and typically moves a centre by 0.1 eV, or by 0.3 for an early metal's d and 0.7 for a metal's p."}, "notes": ["Our DFT code projects the states on free atoms' orbitals, made orthogonal by Löwdin's method, and our own script averages over energy, so counts and shares are approximate.", "A shell's centre is the mean energy of the middle 80% of its filled states, over all its element's atoms, and its marks are the means around their 10% and 90% points. Its count includes its share of the bonds, so a formally empty shell has one too.", "Energies are from the Fermi level, and states are counted down to −12 eV, or −17 for K 3p, U 6d and Se 4p. A shell may have gaps between its marks, so its centre is a mean and needn't be a level. Weight in a distant band can pull a mark far out, and the centre too.", "In reality the 5f states of U are much changed by spin–orbit coupling and by correlation, which are left out, so their figures are only a rough guide.", "Densities of states are of both spins, and are converged to about 5%, except beside narrow peaks and in dips. Those at the Fermi level are averaged over about 0.1 eV, so beside a steep edge they take in its tail.", "The empty d shell of K isn't projected on, though those of Ca, Sr and Ba are. So the other atoms' figures take in part of that weight, and can read up to about a fifth higher than they would beside one of those three.", "The rest of the states lies in shells that aren't named, such as most elements' outer s, or in no orbital, as between the atoms. Most metals' empty p shells aren't projected on, so their neighbours' counts and shares take in part of that weight.", "The d shell of U is wide enough to take in part of the neighbours' states, so its weight in the filled states and at the Fermi level can be too high.", "These states are calculated without spin–orbit coupling, which would split Se 4p.", "The remaining notes are on the crystal's structure and ground state.", "A partly filled 5f shell has several states in r²SCAN, and a calculation can end in one that is up to 0.1 eV per atom above the lowest, with another gap and another ranking of the magnetic orders.", "The ground state's moments on uranium are the spins alone, without the orbital moments that spin–orbit coupling brings. The real moments on uranium, and their order, may be quite different, or they may vanish.", "r²SCAN puts the filled 5f levels of uranium too high and the empty ones too low, which can close a gap, and then makes its magnetic order unreliable.", "The ground state's two gaps alone don't show whether spin–orbit coupling has inverted the bands.", "r²SCAN+rVV10 can give a metal moments that are too large, or that the real one lacks, and can choose the wrong order."], "caution": "The crystal's structure or ground state is in some doubt; see the notes after the results.", "values": {"filled_shells": {"K 3p": {"electrons_per_atom": 6.0, "centre_eV": -14.4, "lower_mark_eV": -14.5, "upper_mark_eV": -14.2}, "U 6d": {"electrons_per_atom": 2.4, "centre_eV": null, "lower_mark_eV": null, "upper_mark_eV": -2.3}, "U 5f": {"electrons_per_atom": 2.9, "centre_eV": -1.06, "lower_mark_eV": -2.5, "upper_mark_eV": -0.2}, "Se 4p": {"electrons_per_atom": 4.7, "centre_eV": -2.77, "lower_mark_eV": -4.1, "upper_mark_eV": -1.8}}, "states_at_the_fermi_level_per_eV_per_atom": 0.24, "mean_states_per_eV_per_atom_in_ranges_from_the_fermi_level": {"−1.5 to 0 eV": 0.24, "−0.3 to 0 eV": 0.24, "0 to 0.3 eV": 0.24, "0 to 1.5 eV": 0.72}, "shares_at_the_fermi_level_percent": {"U 5f": 82, "Se 4p": 11, "U 6d": 4, "the rest": 3}, "states_at_the_fermi_level_per_eV_per_atom_of_its_element": {"U 6d": 0.057, "U 5f": 1.06, "Se 4p": 0.048}}, "structure": {"cell": {"a": 7.095, "b": 12.284, "c": 8.039, "beta": 106.96}, "sites": [["K", "4g", 0, 0.1652, 0], ["Mg", "2c", 0, 0, 0.5], ["U", "4h", 0, 0.3338, 0.5], ["Se", "4i", 0.2626, 0, 0.3006], ["Se", "8j", 0.2331, 0.1666, 0.7025]], "relaxed_in": "r²SCAN+rVV10", "starting_structure": "a calculated one from the Alexandria database"}, "ground_state": {"method": "r²SCAN+rVV10", "program": "our DFT code", "energy_above_hull_meV_per_atom": 21, "magnetic_order": "ferromagnetic", "kind_of_order_is_decided_in_this_method": false}, "notes_on_the_results": {"notes": ["Part of U 6d lies far down, among the s bands, which pull its lower mark down to −12.9 eV, and can pull its centre too, which comes out at −4.57 eV, so neither is given as a value.", "Within 1.5 eV of the Fermi level the density of states, per eV and atom and averaged over about 0.1 eV, is highest (2.66) at the upper end of that range. Unaveraged, it is under 0.002, as in a gap or a very light band, from about −1.52 to −0.87 eV.", "The remaining notes are on the crystal's structure and ground state.", "The magnetic order is undecided, since the lowest states are too close to rank with confidence."]}, "run_times": {"this_property": ["Our DFT code, r²SCAN+rVV10 single point with density of states (11 atoms, 180 k-points, 1,089-point k-mesh for the density of states, spin-polarised): 1.9 min on 16 vCPUs (AMD EPYC)."]}}